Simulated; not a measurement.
{"formula": "ZnFeF4", "space_group": "Cmmm", "property": "dielectric response", "method": {"name": "r²SCAN+U (U = 2.5 eV on Fe) finite displacements for the vibrations and the Born charges, by forces and Berry phases, and HSE06 perturbation theory for the electronic permittivity, at 0 K, in its magnetic order", "program": "dft", "known_error": "In our tests of this method on magnetic insulators in which HSE06 gave a value, most of them with a U, the electronic permittivity was typically 5% from the measured one (12 crystals, whose mean errors reached 10%), and the static one typically 7% (15, many measured at room temperature, whose mean errors reached 21%)."}, "notes": ["Perturbation theory here doesn't take r²SCAN with spin, so the electronic permittivity is HSE06's, on the same structure.", "The indices and the reflectance, at normal incidence, hold well below the gap and above the vibrations, and the polarisability is by Clausius and Mossotti's relation. A single permittivity is a mean over directions, and the single index and the reflectance follow from the mean electronic permittivity. The principal indices are listed lowest first, and the birefringence is their spread.", "Tensors have x along a and y in the plane of a and b, and a Born tensor is that of the atom at its site's listed position, with a row for each direction of the field. An element's sites are numbered in the structure's order.", "The listed frequencies are harmonic, at Γ and transverse, with each degenerate set given once. Stability away from Γ wasn't calculated.", "The remaining notes are on the crystal's structure and ground state.", "In our tests on five chlorides and bromides, the gap in r²SCAN with a U was up to 1.5 eV too narrow. We have tested no fluoride, whose gap may be several eV too narrow.", "r²SCAN+U can choose the wrong magnetic order, or give one to a crystal that really has none."], "structure": {"cell": {"a": 6.653, "b": 6.655, "c": 3.219}, "sites": [["Zn", "2a", 0, 0, 0], ["Fe", "2c", 0.5, 0, 0.5], ["F", "4g", 0.2972, 0, 0], ["F", "4j", 0, 0.1962, 0.5]], "relaxed_in": "r²SCAN+U (U = 2.5 eV on Fe)", "starting_structure": "a calculated one from the Alexandria database"}, "values": {"static_permittivity": 7.26, "electronic_permittivity": 2.34, "ionic_permittivity": 4.92, "refractive_index": 1.53, "principal_refractive_indices": [1.518, 1.525, 1.546], "birefringence": 0.028, "reflectance_below_the_gap": 0.044, "electronic_polarisability_Å3_per_formula_unit": 5.25, "static_permittivity_tensor": [[6.36, 0, 0], [0, 9.01, 0], [0, 0, 6.42]], "electronic_permittivity_tensor": [[2.33, 0, 0], [0, 2.31, 0], [0, 0, 2.39]], "born_charges_e": [{"site": "Zn", "mean": 2.31, "tensor": [[2.41, 0, 0], [0, 2.09, 0], [0, 0, 2.43]]}, {"site": "Fe", "mean": 2.27, "tensor": [[1.96, 0, 0], [0, 2.53, 0], [0, 0, 2.33]]}, {"site": "F1", "mean": -1.12, "tensor": [[-1.47, 0, 0], [0, -0.71, 0], [0, 0, -1.18]]}, {"site": "F2", "mean": -1.17, "tensor": [[-0.71, 0, 0], [0, -1.6, 0], [0, 0, -1.2]]}], "infrared_active_frequencies_cm-1": [125, 149, 182, 254, 266, 287, 367, 387, 428], "permittivity_that_each_adds": [0.08, 1.71, 0.96, 0.0, 0.01, 1.15, 0.12, 0.52, 0.37], "other_optical_frequencies_cm-1": [59, 222, 231, 282, 343, 514], "highest_polar_longitudinal_frequency_cm-1": 538}, "ground_state": {"method": "r²SCAN+U", "program": "dft", "energy_above_hull_meV_per_atom": 7, "magnetic_order": "antiferromagnetic"}, "notes_on_the_results": {"notes": ["Of the 4.92 that the ions add to the mean permittivity, 1.71 comes from the vibration at 149 cm⁻¹ (kinetic energy 72% F and 24% Zn), 1.15 from that at 287 cm⁻¹ (67% F, 19% Zn and 13% Fe) and 0.96 from that at 182 cm⁻¹ (75% F and 20% Fe). The polar vibrations' mean frequency, weighted by what each adds and taken over inverse squares, is 196 cm⁻¹.", "The lowest optical vibration's kinetic energy is 100% F, and the highest one's 100% F.", "The structure's symmetry forbids piezoelectricity.", "For comparison, the crystal was relaxed again and calculated wholly in PBEsol, with a U of 3.5 eV on Fe. Its volume there is 0.2% larger. Its gap on the k-mesh is then 1.93 eV. That gives a mean electronic permittivity of 2.64 and a static one of 7.94, with the lowest vibration at 63 cm⁻¹. That relaxation, and any run in PBEsol with phonons or Berry phases, count in this record's times, but not in its values."]}, "run_times": {"this_property": ["r²SCAN+U finite-difference Γ-point phonons with their ground state (12 atoms, 108 k-points, spin-polarised): 6.5 min on 16 vCPUs (AMD EPYC).", "r²SCAN+U single point with Berry-phase polarisation, 7 runs (12 atoms, 225 k-points, spin-polarised): 10 to 32 s each on 4 vCPUs (AMD EPYC), summing to 2.5 min.", "r²SCAN+U single point with Berry-phase polarisation, 4 runs (12 atoms, 225 k-points, spin-polarised): 14 to 46 s each on 16 vCPUs (AMD EPYC), summing to 1.8 min.", "HSE06 single point (12 atoms, 32 k-points, spin-polarised): 45 s on 16 vCPUs (AMD EPYC).", "HSE06 DFPT permittivity and Born charges with their ground state (12 atoms, 32 k-points, further k-points of its own for the field's response, spin-polarised): 2.0 min on 16 vCPUs (AMD EPYC).", "PBEsol+U single point, 5 runs (12 atoms, spin-polarised): from 4 s (32 k-points, light settings) to 17 s (256 k-points) on 4 vCPUs, summing to 38 s.", "PBEsol+U search for the lowest filling of the orbitals, 2 runs (12 atoms, 45 k-points, spin-polarised, light settings): 9 to 31 s each on 4 vCPUs (Intel Xeon).", "PBEsol+U relaxation (12 atoms, 72 k-points, spin-polarised, 5 steps): 16 s on 4 vCPUs (Intel Xeon Platinum 8124M).", "PBEsol+U single point with band energies, 2 runs (12 atoms, 256 k-points, spin-polarised): 15 s (bands at 102 k-points) and 32 s (bands at 8 k-points) on 4 vCPUs (AMD EPYC).", "PBEsol+U DFPT Γ-point phonons, permittivity and Born charges with their ground state (12 atoms, 108 k-points, 192-point k-mesh for the field's response in a reduced basis, 256-point k-mesh for the sum of the electric susceptibility, spin-polarised): 5.3 min on 16 vCPUs (AMD EPYC).", "Together these used 4.7 vCPU-hours."]}}